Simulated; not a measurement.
{"material": "amorphous Ta₄₇Bi₁₉Hf₁₈Ti₁₆ oxide", "nominal_atomic_percent": {"Bi": 6.05, "Hf": 5.73, "O": 68.15, "Ta": 14.97, "Ti": 5.1}, "how_its_cells_were_made": "The learned potential PET-MAD-S 1.6 cooled 6 melts of about 100 atoms (starting temperature 4200 to 4400 K) at 92 to 96 K/ps, with its pressure corrected to DFT's, to 45% of their starting temperature, and then to 300 K in a few ps. VASP, in r²SCAN+rVV10 without spin, then relaxed each glass's atoms and volume at 0 K. Springs kept the hot anions from pairing. So fast a quench leaves more disorder than a real glass has, and the composition may really crystallise or unmix.", "cell": "Number 6 of 6. One cell's values scatter about the glass's.", "atoms_in_the_cell": {"Bi": 6, "Hf": 5, "O": 69, "Ta": 16, "Ti": 5}, "structure": {"method": "A learned potential's quench, last relaxed in r²SCAN+rVV10 by our DFT code.", "cubic_cell_side_angstrom": 11.12, "positions_angstrom": {"Bi": [[9.83, 8.55, 9.91], [8.84, 5.67, 5.33], [7.04, 2.74, 9.87], [7.3, 1.01, 6.22], [2.16, 3.57, 8.88], [1.31, 9.96, 7.16]], "Hf": [[3.58, 1.64, 0.62], [4.32, 10.08, 8.65], [5.97, 10.61, 0.36], [7.07, 8.94, 3.6], [2.26, 10.59, 2.96]], "O": [[2.04, 10.25, 9.18], [3.78, 8.05, 9.46], [5.99, 7.52, 2.44], [7.96, 10.69, 0.22], [4.85, 6.49, 0.33], [1.25, 3.89, 6.43], [8.53, 2.06, 0.04], [6.17, 6.64, 8.62], [9.38, 0.01, 6.91], [2.16, 5.94, 4.76], [6.16, 9.44, 9.64], [1.83, 7.73, 7.29], [3.16, 3.52, 1.69], [0.96, 5.38, 2.12], [10.19, 2.74, 1.91], [10.42, 9.0, 4.96], [3.58, 2.29, 8.02], [5.99, 2.62, 3.43], [10.65, 3.08, 8.99], [1.32, 3.3, 3.77], [2.31, 11.0, 0.95], [6.65, 5.25, 3.36], [0.76, 7.72, 10.06], [10.25, 2.1, 5.03], [8.53, 5.22, 1.41], [3.0, 2.0, 5.39], [5.56, 1.36, 1.06], [6.21, 10.41, 2.46], [5.98, 8.07, 4.95], [10.82, 5.13, 11.03], [9.85, 4.62, 3.62], [1.83, 1.76, 10.46], [7.79, 10.03, 5.19], [7.25, 7.27, 0.14], [10.67, 0.2, 9.41], [8.25, 1.88, 8.22], [3.61, 9.13, 3.24], [7.92, 3.47, 4.95], [6.03, 5.55, 6.04], [10.54, 7.49, 1.39], [10.31, 8.91, 7.87], [9.22, 4.69, 7.23], [4.94, 8.64, 7.3], [10.83, 0.19, 0.8], [9.24, 6.76, 9.24], [1.27, 0.41, 4.42], [0.78, 9.31, 2.85], [5.89, 4.35, 0.83], [4.42, 0.24, 10.28], [2.3, 7.83, 1.21], [2.45, 5.67, 10.65], [0.53, 5.62, 8.37], [8.21, 4.39, 9.82], [5.7, 2.74, 6.23], [4.08, 4.18, 4.36], [8.39, 1.31, 2.94], [10.82, 6.38, 5.77], [3.67, 5.94, 2.34], [3.33, 10.79, 6.97], [7.97, 7.89, 6.81], [3.01, 5.57, 7.92], [4.8, 8.97, 0.61], [5.72, 0.35, 7.64], [9.04, 9.93, 2.43], [0.65, 1.34, 7.09], [8.62, 7.59, 3.59], [5.33, 0.48, 4.91], [3.63, 1.03, 2.69], [3.96, 3.35, 10.44]], "Ta": [[10.18, 8.61, 2.94], [1.27, 5.81, 6.5], [10.28, 4.56, 1.71], [5.94, 4.05, 4.74], [6.12, 7.37, 6.69], [10.16, 1.46, 8.19], [9.22, 9.32, 6.31], [9.79, 4.99, 8.94], [2.57, 4.69, 3.4], [9.08, 0.73, 1.22], [1.03, 6.65, 0.52], [5.76, 7.62, 10.11], [4.09, 7.85, 1.97], [1.1, 2.12, 5.27], [4.29, 1.38, 6.58], [6.76, 5.86, 1.54]], "Ti": [[2.39, 6.96, 8.91], [1.16, 0.14, 10.61], [5.43, 0.96, 3.15], [4.0, 4.7, 0.52], [9.18, 2.76, 3.8]]}}, "density": {"method": "The volume that VASP's r²SCAN+rVV10 gave after the learned potential's quench.", "known_error": "It was 4% from the measured density (root mean square) in 45 oxide glasses and dense films.", "g_per_cm3": 7.71}, "thermal_conductivity": {"method": "Calculated by the harmonic theory of Allen and Feldman, in r²SCAN+rVV10 without spin, by our plane-wave PAW DFT code. That relaxed the cell's atoms again at its volume, to 0.003 eV/Å, and found its force constants by perturbation theory, at 500 eV and Γ. They were interpolated to 4×4×4 wavevectors, with the long-ranged forces of the Born charges. A mode's diffusivity sums its couplings to the others by the heat flux, and we gave that sum's delta function a Gaussian's standard deviation of 1.1 meV, which is four spacings of the lower half of the modes. The modes have Bose–Einstein statistics, and the structure is frozen at every temperature. Anharmonicity, the long free paths of sound waves, any electrons' heat and a film's interfaces are left out.", "known_error": "It usually reads low, and it failed its check on films. For about 55 bulk oxide glasses at room temperature, it gave a median 0.8 of the measured value, and 0.65 to 1.1 for eight in ten. About a quarter of those were measured as diffusivities, which we multiplied by our own heat capacities. For 19 oxide and nitride films the median was 0.8 too, but that range was 0.5 to 1.6, and it predicted the changes between one laboratory's films no better than assuming none. In–Zn and In–Ga–Zn oxides read 0.45 to 0.75, and no oxide of Hf or Zr could be checked. Other temperatures are nearly unchecked, and the cold values can be much lower still, as Si₃N₄'s was at 100 K.", "at_300_k_w_per_m_k": 0.681, "along_x_y_and_z_at_300_k_w_per_m_k": [0.682, 0.647, 0.714], "by_temperature_w_per_m_k": {"100 K": 0.345, "150 K": 0.471, "200 K": 0.564, "250 K": 0.632, "300 K": 0.681, "400 K": 0.744, "500 K": 0.78, "600 K": 0.802}}, "dielectric_response": {"method": "Perturbation theory in r²SCAN+rVV10 by our DFT code, on a shifted 2×2×2 mesh, with the ions' part from the harmonic modes at Γ. One soft mode can dominate that part in a cell.", "known_error": "These weren't themselves checked against measurements. In 356 oxide cells both constants were a median 2% above those of a method in VASP, whose static constant erred by about 25% against measured oxides. That one was 1.6 to 1.8 times too high for five of nine films with much La or Zr, and only 0.4 to 0.6 of the four highest measured constants, those of Nb₂O₅, SrTa₂O₆, LaLuO₃ and a bismuth borate.", "electronic_dielectric_constant": 4.69, "static_dielectric_constant": 28.6, "mean_born_charges_e": {"Bi": 4.51, "Hf": 5.36, "O": -2.6, "Ta": 6.37, "Ti": 4.69}}, "run_times": ["r²SCAN+rVV10 relaxation, perturbation theory with a field and Allen–Feldman sums in our DFT code (101 atoms): 735 s on 16 vCPUs (AMD EPYC)."]}